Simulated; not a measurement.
{"defect": "a regular Si atom, as a place where a carrier may trap itself", "place": "2.9 Å into the amorphous SiO₂ from interface 1, Si(001) under SiO₂", "stack": "SiO₂ on Si(001) (model 4)", "series": ["regular sites of one stack as traps, in a stack of SiO₂ on Si(001) (model 4)"], "model": "The clean cell has 280 atoms and is 11.5 × 11.5 Å in the plane. It repeats 18 Å of Si and 16 Å of amorphous SiO₂, with no vacuum. In the plane the Si has r²SCAN's lattice constant (a = 5.444 Å). The film is one small, fully bonded network of about 2.2 g/cm³, which stands in for the glass. The channel's atoms with one, two and three bonds to O number 1, 5 and 6 at interface 1, and 3, 2 and 6 at interface 2. The cell is one of 48 networks that were annealed by switching bonds under a model of springs, with six H atoms on chosen sorts of site. The learned potential PET-MAD relaxed the lowest, and r²SCAN chose among eight for a low energy, a clean gap, a small field in the channel and a usual density. The cell was aged until 47 anneals and pushes with PET-MAD proposed nothing that r²SCAN put 0.01 eV lower. r²SCAN then relaxed its atoms and its period. A real interface has many local structures, and this is only one.", "method": "Plane-wave PAW DFT in our DFT code, with waves that fade out about a cutoff of 510 eV and end at 561, the one k-point (¼, ¼, ¼) and 0.01 eV of Gaussian smearing. The meta-GGA r²SCAN and the screened hybrid HSE06 each relaxed all the atoms, at a fixed lattice. The learned potential PET-MAD, which knows no charge, relaxed 40 starts near this site and proposed 8 forms. Rough neutral single points, and then the relaxed states' orbitals, suggested which charges could be stable with the Fermi level between about -1.6 and 2.7 eV on HSE06's scale below. No charge past ±4 was tried, nor past ±2 in a cell that differs from the clean one only by an O atom or an added H. r²SCAN relaxed the likeliest forms, and some that were built by rule, with the charge 0 or −1. In each charge that it held, it also relaxed any new form among the lowest two that another learned potential found from those forms and 32 or more distortions. That search had two rounds, whose starts and forms are counted together, repeats included. The second had more and other distortions, and handed up to twice as many forms to r²SCAN. HSE06 relaxed the lowest of them and further starts, with the charge 0 or −1. Each charge's lowest state was then solved again, in every functional, with a free spin and a search for lower electronic states. A charge counts only if it stays at the defect. Its periodic images are removed by this study's own solution of Komsa and Pasquarello's model, with a Gaussian charge and a fitted dipole between layers of calculated permittivity, lined up at the far atoms. As a check, HSE06 relaxed each state again in a cell of twice the area, without that search. A layer's band edges are calculated apart, in the same functional on a k-mesh, and lined up by the potential at its inner atoms. They are the bulk material's, and lack a thin layer's confinement, though a monolayer's are those of the lone sheet. A crystal's have r²SCAN's shift from spin–orbit coupling, which nothing else has, and a glass's lie in the tails of its bands. No energy has vibrations or temperature.", "known_errors": "Against 10 measured levels of dangling bonds at Si and SiC under SiO₂, HSE06 was 0.58 eV off on average (28% of the gap). That failed our check, as it did no better between like cases than predicting no change. On Si its +1/0 levels were on average 0.31 eV too low (28%), and its 0/−1 levels 0.13 eV too high (12%). On SiC those of a C adatom over a second-layer C, which may not be the measured centre, were 2.01 eV too high (62%). Against 46 measured levels of main-group defects in bulk crystals, placed in the middle of such stacks' channels, HSE06 gave a value for 43, and was 0.13 eV off on average (7% of the gap). That missed our marks, but beat predicting no change between like cases. Against 24 measured levels of transition metals placed likewise, HSE06 was 0.18 eV off on average (13% of the gap). That passed our check. Against 9 measured levels in insulators, which are less surely assigned, HSE06 gave a value for 7, and was 0.54 eV off on average (8% of the insulator's calculated gap), mostly too low. That missed our marks, but beat predicting no change between like cases. Against 36 measured valence offsets at insulators, HSE06 was 0.73 eV off on average (36% of their size), mostly too low. That missed our marks, but beat predicting no change between like cases. HSE06's isotropic hyperfine couplings were a median of 22% from 9 measured ones. That missed our marks, but beat predicting no change between like cases. This stack's HSE06 barrier for holes from Si into amorphous SiO₂, as a mean over its interfaces, is 0.81 eV (18%) under the median of 4 laboratories' measurements. This stack's HSE06 barrier for electrons from the valence edge of Si into amorphous SiO₂, as a mean over its interfaces, is 0.43 eV (10%) under the median of 2 laboratories' measurements. A 4×4 k-mesh moved r²SCAN's formation energies of seven defects by up to 0.03 eV (about 1%) in a stack on Si that is 12 Å wide, and a Si vacancy's by 0.18 eV (about 5%) in one of 11 Å. The search for forms had one round unless the method says two, and it can miss a lower one, above all in a glass. After one round, a harder search put some charge over 0.1 eV lower in r²SCAN in 18 of 70 random defects, by 0.55 eV on average (19% of those formation energies) and up to 1.3. After two, a third round did so in 8 of 50 others, by 0.47 eV on average (23% of those formation energies) and up to 1.0. A state with fewer than two unpaired electrons had our DFT code's light search for lower electronic states, and its standard one lowered none of 180 such states. In 139 defects, VASP's r²SCAN levels on the same structures differed by 0.02 eV on average (0.8% of the first layer's HSE06 gap).", "notes": ["The clean stack has this site as it stands, so the formation energies are only those of charging or reshaping it.", "None of the other charges that were tried gave HSE06 a deep level in that range. This cell can't show a shallow level.", "The defect may have further levels in its own layer's wider gap, since a charge whose orbital lies in the bands of Si can't be kept on it here."], "conventions": "Edges, levels and orbitals count from each functional's own valence edge of Si, where that layer comes nearest to the defect. A formation energy has the Fermi level there. Atoms keep their numbers in the clean stack. The near atoms' places count from the defect's centre, with z across the layers. Each is at its periodic image nearest that, so a bond may cross the cell's edge. An IAO charge is an atom's charge in our DFT code's intrinsic atomic orbitals.", "the_site_in_the_clean_stack_in_HSE06": {"atoms": [{"atom": "Si7", "bonds_angstrom": ["O 1.606", "O 1.612", "O 1.618", "O 1.627"], "bond_angles_degrees": [103.7, 105.7, 105.9, 110.6, 112.5, 118.4], "iao_charge": 1.83}]}, "band_edges_eV": {"HSE06": {"Si": {"valence": 0.0, "conduction": 1.13}, "amorphous SiO₂": {"valence": -3.47, "conduction": 4.01}}, "HISS": {"Si": {"valence": 0.0, "conduction": 1.41}, "amorphous SiO₂": {"valence": -3.94, "conduction": 4.6}}, "TASK": {"Si": {"valence": 0.0, "conduction": 1.0}, "amorphous SiO₂": {"valence": -3.31, "conduction": 5.19}}, "r²SCAN": {"Si": {"valence": 0.0, "conduction": 0.76}, "amorphous SiO₂": {"valence": -2.87, "conduction": 3.49}}, "G₀W₀ from HSE06, in the bulk crystal, on HSE06's scale, with no like correction to the defect's levels": {"known_error": "G₀W₀'s edges aren't shown to be better than the hybrids'. It has no vertex terms or vibrations, its gap of Si is 1.41 eV, or 26% over the 1.12 measured at room temperature, and a start from r²SCAN made seven crystals' gaps 6 to 15% narrower.", "Si": {"valence": -0.55, "conduction": 0.86}}}, "lowest held charges as the Fermi level rises through the gap of Si": {"HSE06": ["0"], "HISS": ["0"], "TASK": ["0"], "r²SCAN": ["0"]}, "charge_states": [{"charge": "0", "formation_energy_eV": {"HSE06": 0.0, "HISS": 0.0, "r²SCAN": 0.0}, "in_HSE06": {"net_spin_moment_mu_B": 0, "atoms": [{"atom": "Si7", "bonds_angstrom": {"O272": 1.606, "O190": 1.612, "O271": 1.618, "O243": 1.628}, "bond_angles_degrees": [103.7, 105.6, 105.8, 110.6, 112.6, 118.4], "iao_charge": 1.83, "iao_charge_in_the_clean_stack": 1.83}], "largest_move_of_a_host_atom_angstrom": {"within 5 Å": 0.01, "beyond": 0.0}, "included_correction_for_periodic_images_eV": 0.0, "near_atoms_angstrom": {"Si7": [0.0, 0.0, 0.0], "O272": [-1.09, -0.61, 1.0], "O190": [0.76, -1.3, -0.57], "O271": [-0.67, 0.72, -1.29], "O243": [0.85, 1.07, 0.87], "Si5": [1.24, -2.74, 0.0], "Si138": [-1.86, 0.47, -2.38], "Si151": [-2.42, -0.35, 1.85], "Si110": [1.77, 1.17, 2.23], "O270": [3.46, -0.16, -0.54], "O197": [2.89, 0.02, 2.05], "O248": [0.07, -3.43, 0.9], "O191": [2.59, -2.36, 0.8], "O237": [-2.39, 1.15, 2.45], "O255": [-1.8, -1.03, -3.01], "O177": [-3.26, 0.62, -1.58], "Si123": [3.48, -0.98, 0.9]}}, "change of HSE06's formation energy in a cell of twice the area, eV": 0.0}], "charges_tried_and_not_held": {"HSE06": {"−1": "an electron lay in the stack's own empty states, wholly or in part"}, "r²SCAN": {"−1": "an electron lay in the stack's own empty states, wholly or in part"}}, "run_times": ["r²SCAN relaxation in our DFT code (280 atoms): 58 s on 16 vCPUs (AMD EPYC).", "search of the defect's forms with the learned potential PET-MAD, 2 runs (280 atoms): 171 to 264 s each on 16 vCPUs (Intel Xeon).", "r²SCAN single point with a search for lower states in our DFT code (280 atoms): 129 s on 16 vCPUs (AMD EPYC).", "r²SCAN rough single points on the proposed forms in our DFT code (280 atoms): 135 s on 16 vCPUs (AMD EPYC 9755).", "r²SCAN relaxation in our DFT code, 4 runs (280 atoms): 10 to 19 s each on one H100.", "relaxations with a learned potential, and not DFT, 2 runs (280 atoms): 7 to 10 s each on one shared H100.", "r²SCAN single point with a search for lower states in our DFT code (280 atoms): 12 s on one H100.", "HSE06 relaxation in our DFT code (280 atoms): 356 s on 16 vCPUs (AMD EPYC).", "HSE06 single point with a search for lower states in our DFT code, 2 runs (280 atoms): 37 to 40 s each on one H100.", "HSE06 relaxation in our DFT code, 3 runs (280 to 560 atoms): 15 to 41 s each on one H100.", "HISS single point with a search for lower states in our DFT code (280 atoms): 51 s on one H100.", "HISS single point with a search for lower states in our DFT code (280 atoms): 61 s on one H200.", "TASK single point with a search for lower states in our DFT code (280 atoms): 12 s on one H100.", "TASK single point with a search for lower states in our DFT code (280 atoms): 126 s on 16 vCPUs (AMD EPYC).", "HSE06 relaxation in our DFT code (560 atoms): 38 s on one H200."]}